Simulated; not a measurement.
{"formula": "CuMg30TiO32", "space_group": "P4/mmm", "property": "refractive index and optical absorption", "method": {"name": "r²SCAN+U by independent particles, moved to HSE06's gap, without excitons, local fields, phonons or spin–orbit coupling", "program": "dft", "known_error": "We have no test on magnets, and in our tests on 54 other crystals with direct gaps over 1.2 eV, it missed the refractive index measured below the gap by 3% on average."}, "notes": ["The onsets share the error of HSE06's gap. In our tests on seven magnetic oxides of Ti or V, HSE06's gap was 0.9 to 2.2 eV wider than the measured one.", "The remaining notes are on the crystal's structure and ground state.", "r²SCAN binds monovalent Cu in oxides too weakly against divalent Cu and the metal, by about 0.1 eV for each Cu atom in our test against measurement. So it makes Cu₂O unstable against CuO and Cu, though the real one is stable.", "r²SCAN+U can choose the wrong magnetic order, or give one to a crystal that really has none.", "A U can give moments to a compound with one d electron that really has none, as it does the metal SrVO₃, and VO₂, whose ions really pair."], "caution": "Some of these results are doubtful; see the notes after them.", "values": {"refractive_index_at_long_wavelengths": 1.7, "electronic_permittivity": 2.88, "refractive_index_at_589_nm": 1.71, "refractive_index_at_589_nm_by_polarisation": {"across c": 1.7, "along c": 1.74}, "birefringence_at_long_wavelengths": 0.034, "birefringence_at_589_nm": 0.041, "abbe_number": 58, "onset_of_direct_absorption_at_1_per_μm_eV": 4.28, "onset_above_band_gap_eV": 1.02, "onset_of_direct_absorption_at_10_per_μm_eV": 4.33, "direct_absorption_at_589_nm_per_μm": 0, "efficiency_of_an_ideal_solar_cell_0.5_μm_thick_by_direct_absorption_percent": 0.2}, "structure": {"cell": {"a": 8.433, "c": 8.438}, "sites": [["Cu", "1a", 0, 0, 0], ["Mg", "1c", 0.5, 0.5, 0], ["Mg", "1d", 0.5, 0.5, 0.5], ["Mg", "2e", 0, 0.5, 0.5], ["Mg", "2f", 0, 0.5, 0], ["Mg", "4j", 0.2483, 0.2483, 0], ["Mg", "4k", 0.2514, 0.2514, 0.5], ["Mg", "8s", 0.2517, 0, 0.245], ["Mg", "8t", 0.2501, 0.5, 0.2489], ["Ti", "1b", 0, 0, 0.5], ["O", "2g", 0, 0, 0.2684], ["O", "2h", 0.5, 0.5, 0.2509], ["O", "4i", 0, 0.5, 0.2523], ["O", "4l", 0.2611, 0, 0], ["O", "4m", 0.2512, 0, 0.5], ["O", "4n", 0.2514, 0.5, 0], ["O", "4o", 0.2502, 0.5, 0.5], ["O", "8r", 0.2491, 0.2491, 0.2503]], "relaxed_in": "r²SCAN+U (U = 1.4 eV on Ti)", "starting_structure": "a calculated one from the Materials Project"}, "ground_state": {"method": "r²SCAN+U", "program": "dft", "energy_above_hull_meV_per_atom": 46, "magnetic_order": "ferromagnetic", "kind_of_order_is_decided_in_this_method": false}, "notes_on_the_results": {"notes": ["Every transition is moved up by 1.79 eV, which makes the least direct gap 3.26 eV, as in HSE06. That is also its band gap. The calculated cell is nearly 32 copies of a smaller one, whose bands it folds together, so the least direct gap here may be an indirect gap of that smaller cell.", "The transition across r²SCAN+U's least direct gap, at A in this cell's folded zone, is forbidden or nearly so: its Kane energy 2|p|²/m is under 0.01 eV. No transition at that point up to 3.0 eV higher has a mean Kane energy of 1 eV.", "Direct absorption that is under 1 per μm, but can still matter in a thick piece, begins at the least direct gap of 3.26 eV.", "Some polarisation reaches 1 per μm at 4.28 eV, but from 4.45 to 4.88 eV none does, and only at 6.16 eV do they all. By axis, it is first reached at 6.16 eV across c and 4.28 eV along c. In between, the strongest absorption falls back to 0.11 per μm, at 4.48 eV.", "Up to 10 eV, the mean ε₂, smoothed by 0.1 eV, has peaks of 0.31 at 4.4 eV, 0.23 at 5.0 eV and 0.35 at 5.4 eV.", "The shift exceeds the gap that it corrects, so the strength of the absorption near the edge is uncertain. Where that absorption is strong, the index is uncertain too, even at long wavelengths. In a magnet one shift for all transitions is crude, and those within an ion's own shell, which colour many such crystals, are missing.", "A weaker band lies below the main absorption, and the onset at 1 per μm may be either's.", "The remaining notes are on the crystal's structure and ground state.", "The magnetic order is undecided, since the lowest states are too close to rank with confidence. The spins lie 8.4 Å or more apart and hardly couple, so they would be paramagnetic at all but the lowest temperatures."]}, "run_times": {"this_property": ["HSE06 single point with band energies (64 atoms, 8 k-points, bands at 3 k-points, spin-polarised): 52 s on 32 vCPUs (AMD EPYC).", "r²SCAN+U single point with independent-particle optics (64 atoms, 96 k-points, 48-point k-mesh for the optics, 416 bands, k·p interpolation between the k-points, spin-polarised): 3.8 min on 16 vCPUs (Intel Xeon).", "r²SCAN+U single point with independent-particle optics (64 atoms, 96 k-points, 1 k-point for the optics, 81 empty bands, spin-polarised): 4.8 min on 16 vCPUs (Intel Xeon).", "Together these used 2.8 vCPU-hours."]}}